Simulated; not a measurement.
{"formula": "IrCuZn", "space_group": "P3m1", "property": "optical response and colour of a metal", "method": {"name": "r²SCAN", "program": "dft", "known_error": "In our tests on 21 metals, its reflectance near 633 nm missed the measured one by 4 percentage points in the median, but by 19 to 28 in copper, TiN and AuAl₂, and in an earlier test by 38 in VN."}, "notes": ["The spectrum is that of independent particles, without local fields or spin–orbit coupling. The free electrons' damping isn't calculated, but taken as 0.1 eV. The transitions between bands are smeared by 0.1 eV, and their lifetimes, which would smooth peaks and dips, are left out.", "A reflectance is a flat surface's at normal incidence, and the colour is that of its mirror reflection in daylight. They and ε are means over polarisations. The film is free-standing and has that mean ε, and the sunlight is AM1.5G. The sphere is far smaller than the wavelength, and a value for a range is a mean over photon energy.", "r²SCAN puts the filled d bands of Cu too high, so any transitions from them begin too low, in a true metal by some tenths of an eV.", "The lowest plasmon is taken as the first energy at which ε₁ rises through zero with an ε₂ under 2, or under 5 if that zero is sharp. The strongest peak of energy loss can lie far higher. Over 8 eV ε₁ often grazes zero, so the plasmon can be many eV wide, and another zero could have counted. Its energy hasn't been tested against measurement."], "values": {"unscreened_plasma_energy_of_free_electrons_eV": 6.39, "least_unscreened_plasma_energy_over_polarisations_eV": 5.68, "polarisation_of_plasmon_and_onset": "across c", "lowest_plasmon_eV": 13.01, "interband_onset_eV": null, "reflectance_percent": {"450 nm": 63, "550 nm": 64, "633 nm": 63, "650 nm": 62}, "permittivity_at_633_nm": {"ε1": -4.9, "ε2": 31}, "interband_ε2": {"0.5 eV": 8.3, "0.75 eV": 14, "1 eV": 31, "1.25 eV": 40, "1.5 eV": 30, "2 eV": 30, "3 eV": 14, "5 eV": 6.8}, "plasmonic_quality_−ε1/ε2_at_633_nm": 0.15, "colour_CIELAB": {"L*": 84, "a*": -1, "b*": 1, "C*": 2}, "sunlight_absorbed_by_an_opaque_piece_percent": 35, "daylight_through_a_10_nm_film_percent": 16, "width_of_hyperbolic_range_eV": 0.0, "absorption_of_a_small_sphere_in_water_um2_per_um3": {"400 to 700 nm": 13, "700 to 1350 nm": 4.4}, "mean_interband_ε2_from_800_to_2500_nm": 26}, "structure": {"cell": {"a": 2.704, "c": 6.258}, "sites": [["Ir", "1a", 0, 0, 0], ["Cu", "1b", "1/3", "2/3", 0.3408], ["Zn", "1c", "2/3", "1/3", 0.662]], "relaxed_in": "r²SCAN", "starting_structure": "a calculated one from the Alexandria database"}, "ground_state": {"method": "r²SCAN", "program": "dft", "energy_above_hull_meV_per_atom": 104, "magnetic_order": "none"}, "notes_on_the_results": {"notes": ["The free electrons' plasma energy is 6.39 eV (6.7 across c and 5.7 along c). The plasmon is given for light polarised across c, where the crystal conducts best. That polarisation's ε₁ first rises through zero at 1.75 eV, but with an ε₂ of 24 that is too damped to count as a plasmon. The lowest zero that is sharp, or has little loss, is the plasmon at 13.01 eV.", "Up to 8 eV, the mean ε₂ of the transitions between bands has a local peak of 40 at 1.2 eV. For light polarised across c, the ε₂ of the transitions between bands is already over 1 at 0.3 eV, the lowest energy that is looked at, so no onset is given. A clear window, in which it stays under 1 just above the plasmon, is looked for only where the plasmon lies under 5 eV.", "At 633 nm, depending on the polarisation, it reflects 60% across c and 69% along c, a contrast of 9 points.", "The absorption of a small sphere of it in water has no strong, clear peak between 0.5 and 5 eV, but rises to 75 μm² per μm³ by 5 eV. The sphere's plasmon needs ε₁ near −3.5 and a small ε₂.", "From 0.72 eV to 1.63 eV, ε₁ is negative for one polarisation and positive for another, and that is the widest of several such stretches. But to count as hyperbolic it has to be larger in size than ε₂ in both, and no such range is 0.05 eV wide. Within that stretch it comes nearest at 0.88 eV, where ε is −22 + 22i across c and 22 + 40i along c."]}, "run_times": {"this_property": ["r²SCAN single point with independent-particle optics (3 atoms, 1,701 k-points, 44 bands, k·p interpolation between the k-points): 42 s on 4 vCPUs (Intel Xeon)."]}}